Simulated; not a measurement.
{"formula": "C8H24Cu5N34", "space_group": "P-1", "property": "orbital make-up of the electronic states", "method": {"name": "r²SCAN+rVV10, with Löwdin's projections of the states", "program": "our DFT code", "known_error": "In our tests on 61 crystals, our DFT code and VASP agreed within 0.05 eV on a centre and 1 point on a share nine times in ten, but another choice of orbitals often changes a share by 10 to 60% of itself, and typically moves a centre by 0.1 eV, or by 0.3 for an early metal's d and 0.7 for a metal's p."}, "notes": ["Our DFT code projects the states on free atoms' orbitals, made orthogonal by Löwdin's method, and our own script averages over energy, so counts and shares are approximate.", "A shell's centre is the mean energy of the middle 80% of its filled states, over all its element's atoms, and its marks are the means around their 10% and 90% points. Its count includes its share of the bonds, so a formally empty shell has one too.", "Energies are from the valence-band top, and states are counted down to −12 eV. A shell may have gaps between its marks, so its centre is a mean and needn't be a level. Weight in a distant band can pull a mark far out, and the centre too.", "The shares of the highest filled and the lowest empty state are means over any states that are degenerate with them. Those within 0.3 eV can differ, since a flatter band nearby can outweigh that state.", "The rest of the states lies in shells that aren't named, such as most elements' outer s, or in no orbital, as between the atoms. Most metals' empty p shells aren't projected on, so their neighbours' counts and shares take in part of that weight.", "The remaining notes are on the crystal's structure and ground state.", "r²SCAN makes azides too stable beside N₂. So an azide can seem stable though the real one would release energy by giving off N₂.", "Without a U, the gap in r²SCAN+rVV10 of a compound with moments on an open d shell can be several times too narrow.", "r²SCAN+rVV10 can choose the wrong magnetic order, or give one to a crystal that really has none."], "caution": "Some of these results are doubtful; see the notes after them.", "values": {"filled_shells": {"Cu 3d": {"electrons_per_atom": 9.3, "centre_eV": -2.49, "lower_mark_eV": -4.7, "upper_mark_eV": -0.9}, "C 2p": {"electrons_per_atom": 3.0, "centre_eV": -5.65, "lower_mark_eV": -8.8, "upper_mark_eV": -3.5}, "N 2p": {"electrons_per_atom": 3.3, "centre_eV": -5.39, "lower_mark_eV": -8.6, "upper_mark_eV": -0.9}, "H 1s": {"electrons_per_atom": 0.7, "centre_eV": -5.99, "lower_mark_eV": -10.5, "upper_mark_eV": -3.3}}, "shares_within_0.3_eV_of_the_valence_band_top_percent": {"N 2p": 70, "Cu 3d": 27, "the rest": 3}, "shares_within_0.3_eV_of_the_conduction_band_bottom_percent": {"Cu 3d": 47, "N 2p": 44, "H 1s": 1, "C 2p": 1, "the rest": 7}, "shares_of_the_highest_filled_state_percent": {"N 2p": 75, "Cu 3d": 22, "the rest": 3}, "shares_of_the_lowest_empty_state_percent": {"Cu 3d": 55, "N 2p": 33, "the rest": 12}}, "structure": {"cell": {"a": 7.543, "b": 9.247, "c": 11.048, "alpha": 112.08, "beta": 91.33, "gamma": 94.96}, "sites": [["Cu", "1a", 0, 0, 0], ["Cu", "2i", 0.3098, 0.6344, 0.1797], ["Cu", "2i", 0.3595, 0.9031, 0.0543], ["C", "2i", -0.0071, 0.6828, 0.3237], ["C", "2i", 0.1506, 0.751, 0.4212], ["C", "2i", 0.2798, 0.5021, 0.3742], ["C", "2i", 0.4677, 0.746, 0.4534], ["N", "2i", 0.0524, 0.6717, 0.194], ["N", "2i", 0.139, 0.9844, 0.149], ["N", "2i", 0.1524, 0.074, 0.2624], ["N", "2i", 0.1675, 0.1534, 0.371], ["N", "2i", 0.1947, 0.8906, 0.9044], ["N", "2i", 0.1904, 0.7807, 0.802], ["N", "2i", 0.1944, 0.6767, 0.7045], ["N", "2i", 0.1895, 0.277, 0.0438], ["N", "2i", 0.2414, 0.0609, 0.7137], ["N", "2i", 0.2713, 0.5868, 0.9886], ["N", "2i", 0.3057, 0.6617, 0.3725], ["N", "2i", 0.3227, 0.2267, 0.0528], ["N", "2i", 0.3682, 0.5154, 0.9109], ["N", "2i", 0.3877, 0.0886, 0.7536], ["N", "2i", 0.4555, 0.4462, 0.8267], ["N", "2i", 0.4535, 0.1706, 0.0688], ["N", "2i", 0.4568, 0.8816, 0.2104], ["H", "2i", 0.0225, 0.4153, 0.8798], ["H", "2i", 0.0562, 0.4343, 0.6829], ["H", "2i", 0.038, 0.7729, 0.1791], ["H", "2i", 0.1154, 0.2427, 0.6473], ["H", "2i", 0.1204, 0.7515, 0.5175], ["H", "2i", 0.1897, 0.8723, 0.4322], ["H", "2i", 0.1625, 0.4361, 0.3127], ["H", "2i", 0.2632, 0.509, 0.4743], ["H", "2i", 0.3965, 0.4417, 0.3363], ["H", "2i", 0.4181, 0.3176, 0.5848], ["H", "2i", 0.4535, 0.7556, 0.5546], ["H", "2i", 0.4888, 0.8632, 0.4518]], "relaxed_in": "r²SCAN+rVV10", "starting_structure": "a measured one from the Crystallography Open Database"}, "ground_state": {"method": "r²SCAN+rVV10", "program": "our DFT code", "energy_above_hull_meV_per_atom": 376, "magnetic_order": "antiferromagnetic", "kind_of_order_is_decided_in_this_method": false}, "notes_on_the_results": {"notes": ["What a shell has below the lowest energy that is counted, as in the 2s bands of N, O and F, is left out, so its count can be short. That limit may run through a band here, so the marks and centres of H 1s may depend on it.", "The remaining notes are on the crystal's structure and ground state.", "Its volume ends 6% smaller than in the measured structure from which it began. The calculation leaves out thermal and zero-point expansion.", "The magnetic order is undecided, since the lowest states are too close to rank with confidence.", "The gap depends on the order: in r²SCAN+rVV10 and on the same k-points, another state, with a net moment of 1.0 μB per formula unit, has a gap that is 0.08 eV wider."]}, "run_times": {"this_property": ["Our DFT code, r²SCAN+rVV10 single point with density of states (142 atoms, 36 k-points, 160-point k-mesh for the density of states, spin-polarised): 27 min on 16 vCPUs (AMD EPYC)."]}}